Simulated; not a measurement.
{"formula": "La4SnSb", "space_group": "C2/c", "property": "relaxed structure and formation energy", "method": {"name": "r²SCAN", "program": "dft", "known_error": "On alloys and other crystals with few anions or none in our tests, it missed measured formation enthalpies by 0.05 eV per atom and volumes by 1.5% on average. Its competing phases and elements may have used any of our builds. Put on one zero, their energies agreed within 0.13 meV per atom in nine of ten, but about one magnetic run in fifty ended in another state."}, "notes": ["The states at the Fermi level are averaged over about 0.1 eV.", "A label such as La1 counts that element's sites, in the structure's order.", "The formation energy is relative to double hcp La, grey Sn and rhombohedral Sb.", "Our list of phases has no other structure of this formula, so none was compared.", "r²SCAN puts grey tin, the reference for Sn, about 0.1 eV per atom too far below white tin, the metal (against the real difference in Mehl et al., arXiv:2010.07168). So a metal's formation energy can be about 0.1 eV too high for each Sn atom, as our fit to measured intermetallics also finds, with a wide scatter. That changes its energy above the hull only where elemental Sn is a competing phase."], "structure": {"cell": {"a": 9.269, "b": 14.704, "c": 6.54, "beta": 115.55}, "sites": [["La", "8f", 0.1119, 0.1895, 0.0747], ["La", "8f", 0.183, 0.4198, 0.3118], ["Sn", "4e", 0, 0.9987, 0.25], ["Sb", "4e", 0, 0.6209, 0.25]], "relaxed_in": "r²SCAN", "before_relaxation": {"source": "a calculated one from the Alexandria database", "space_group": "C2/c", "cell": {"a": 9.288, "b": 14.603, "c": 6.542, "beta": 116.09}, "sites": [["La", "8f", 0.1136, 0.1894, 0.0784], ["La", "8f", 0.1825, 0.4207, 0.3051], ["Sn", "4e", 0, 0.998, 0.25], ["Sb", "4e", 0, 0.6224, 0.25]]}}, "values": {"formation_energy_eV_per_atom": -0.803, "energy_above_hull_meV_per_atom": 108, "cohesive_energy_eV_per_atom": 4.39, "band_gap_eV": 0.0, "states_at_fermi_level_per_eV_per_atom": 0.64, "unenhanced_sommerfeld_coefficient_mJ_per_K2_per_mol_of_atoms": 1.5, "density_g_per_cm3": 6.58, "volume_Å3_per_atom": 33.51, "magnetic_order": "antiferromagnetic", "kind_of_order_is_decided_in_this_method": true, "net_moment_μB_per_formula_unit": 0.0, "dimensions_of_bonding": 3, "is_polar": false, "nearest_neighbours_Å": {"La–La": 3.13, "Sn–Sn": 3.27, "La–Sn": 3.32, "La–Sb": 3.35}, "neighbours": {"La1": "2 Sn at 3.36 and 3.37 Å, 2 Sb at 3.38 and 3.42 Å and 7 La at 3.58 to 4.09 Å", "La2": "7 La (1 at 3.13 and 6 at 3.66 to 4.09 Å), 2 Sn at 3.32 and 3.34 Å and 3 Sb (1 at 3.35, 1 at 3.37 and 1 at 3.95 Å)", "Sn": "2 Sn at 3.27 Å and 8 La at 3.32 to 3.37 Å", "Sb": "10 La (8 at 3.35 to 3.42 and 2 at 3.95 Å)"}, "lowest_mixture_of_other_formulas": [{"formula": "La2Sb", "space_group": "I4/mmm", "share_of_atoms": 0.5, "formation_energy_eV_per_atom": -1.083, "structure_is_from": "the Materials Project"}, {"formula": "La5Sn3", "space_group": "P6_3/mcm", "share_of_atoms": 0.333, "formation_energy_eV_per_atom": -0.832, "structure_is_from": "the Materials Project"}, {"formula": "La3Sn", "space_group": "Pm-3m", "share_of_atoms": 0.167, "formation_energy_eV_per_atom": -0.556, "structure_is_from": "the Materials Project"}], "energy_above_that_mixture_meV_per_atom": 108}, "notes_on_the_results": {"notes": ["DFT reaches this structure both by itself and after a learned potential has taken the relaxation's first steps. No distortion of lower symmetry was looked for, except any that an order of spins or orbitals brings, so the crystal may be unstable against one.", "The hull is built from a list of measured and predicted phases of these elements, in the same method. Most of those were relaxed by a learned potential and then loosely by DFT, which in a few left the potential's cell as it was. Unlike the crystal, the competing phases and elements weren't searched for opposed orders of spins that no one atom holds, which could lower some of them.", "Each spin is spread over several atoms or lies between them. The spin density's absolute value adds up to 1.14 μB per formula unit, and the moments within atomic spheres, without their signs, to 0.14. The state that counts as parallel spins has a net moment of 0.35 μB per formula unit, though part of that state's own spin density is opposed, so that its absolute value adds up to 0.65. DFT often gives a metal weak moments that the real one lacks, so this one's may not be real.", "Its bands and formation energy have no values with spin–orbit coupling, since the run with it ended with other moments than the run without, which may or may not be the coupling's doing. Those runs have no gap, with the coupling or without it."]}, "run_times": {"relaxation_and_ground_state": ["The learned potential PET-MAD, first guess at the structure, which DFT may not use (12 atoms): 16 s on 4 vCPUs (AMD EPYC).", "r²SCAN single point, 2 runs (12 atoms, 24 k-points, spin-polarised): 40 to 52 s each on 4 vCPUs (Intel Xeon).", "r²SCAN single point, 11 runs (12 atoms): from 8 s (126 k-points, light settings) to 97 s (126 k-points, spin-polarised, light settings) on 16 vCPUs, summing to 9.3 min.", "r²SCAN relaxation, 2 runs (12 atoms, spin-polarised): 29 s (36 k-points, 4 steps) and 75 s (105 k-points, 8 steps) on 16 vCPUs (AMD EPYC).", "r²SCAN single point, 21 runs (spin-polarised): from 45 s (12 atoms, 48 k-points, light settings) to 15 min (12 atoms, 240 k-points) on 4 vCPUs (Intel Xeon), summing to 84 min.", "r²SCAN single point, 4 runs (spin-polarised): from 2.6 min (12 atoms, 240 k-points) to 14 min (24 atoms, 128 k-points) on 16 vCPUs (Intel Xeon), summing to 24 min.", "r²SCAN single point (24 atoms, 24 k-points, spin-polarised, light settings): 7.1 min on 16 vCPUs (Intel Xeon).", "r²SCAN relaxation (12 atoms, 240 k-points, spin-polarised, 6 steps): 8.7 min on 16 vCPUs (Intel Xeon).", "r²SCAN single point with band energies (12 atoms, 240 k-points, bands at 184 k-points, spin-polarised): 8.0 min on 16 vCPUs (Intel Xeon).", "r²SCAN single point with density of states (12 atoms, 63 k-points, 504-point k-mesh for the density of states, spin-polarised): 2.7 min on 16 vCPUs (Intel Xeon).", "r²SCAN+SOC single point with density of states (12 atoms, 63 k-points, 504-point k-mesh for the density of states): 56 min on 16 vCPUs (Intel Xeon).", "Together these used 37 vCPU-hours."]}}